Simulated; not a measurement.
{"molecule": "Hf(OMe)2", "what": "The cross section and rate for the ionisation of dimethoxohafnium by electrons, with its polarisability, in the gas", "formula": "C2H6HfO2", "ligands": {"OMe": "methoxo"}, "about": "Each species is calculated as one molecule in vacuum, in its lowest form found. Molecules are chosen to fill series, and some have never been made.", "series": ["The ions of M(OMe)2, in the gas", "The ions of Hf(OMe)X, in the gas", "The ions of HfX2, in the gas", "The ions of HfCpₙ(OMe)2, in the gas", "The ions of HfCp₂₋ₙ(OMe)ₙ, in the gas", "The ions of Hf(MeCp)₂₋ₙ(OMe)ₙ, in the gas", "The ions of HfMe₂₋ₙ(OMe)ₙ, in the gas", "The ions of HfClₙ(OMe)2, in the gas", "The ions of HfCl₂₋ₙ(OMe)ₙ, in the gas", "The ions of Hf(NMe2)₂₋ₙ(OMe)ₙ, in the gas", "The ions of Hf(OMe)ₙ, in the gas"], "method": {"structure": "The lowest form found of the neutral, a singlet, from starts that the learned potential OrbMol-v2 proposed. It was relaxed in ωB97X-D3(BJ), in PySCF.", "cross_section": "The binary-encounter-Bethe (BEB) model of Kim and Rudd (Phys. Rev. A 50, 3954), a formula with no fitted constant, on the binding and kinetic energies of Hartree–Fock orbitals from PySCF 2.15.1. Those are in def2-TZVP. The level with the largest share (100%) of the orbital that ωB97X-D3(BJ)'s ion lacks is moved to ωB97M-V's vertical ionisation energy, as is any that lies above that, and the others keep Hartree–Fock's energies, which are often too deep. The rates depend strongly on those levels, so they're rougher than the peak. It's the total over all the ions that a collision gives, but leaves out excitation followed by autoionisation. Orbitals of like energies are listed together. Atoms beyond Ne have that basis uncontracted, and SBKJC core potentials, after Huo and Kim (Chem. Phys. Lett. 319, 576). Ionisation from those cores is left out.", "on_G₀W₀'s_levels": "The same sum, on ωB97X-D3(BJ)'s orbitals in that basis, with their binding energies from PySCF's G₀W₀ (density-fitted, by analytic continuation), and with no level moved. Each estimates a band of the photoelectron spectrum, without spin–orbit coupling, though beyond about 20 eV a real band often breaks up into satellites. Levels that DFT puts deeper than 40 eV only keep DFT's energies, and are marked so. A level's make-up is Löwdin's, in the free atoms' orbitals.", "dipole_and_polarisability": "ωB97M-V without its VV10 term, in PySCF, with all electrons in x2c-TZVPPall and diffuse functions. The polarisability is the electronic part alone, from the dipole in small static fields."}, "checks_against_measurements": ["On 1 measured peak cross section of a transition metal's compound, BEB on Hartree–Fock's levels is off by 0.30 Å² (2.0%), but that is too few to judge. BEB on G₀W₀'s levels is off by 9.7%.", "The rates, and the cross sections away from the peak, aren't checked.", "On 23 measured first photoelectron bands of transition metals' compounds (mostly closed shells), G₀W₀ is off by a mean of 0.25 eV (2.6%) and at most 0.7 eV, which passes the limit of 5% that was set beforehand. Their deeper levels aren't checked.", "On 16 measured polarisabilities (of hydrides, halides, three metallocenes and OsO4), ωB97M-V is off by a mean of 0.31 Å³ (3.6%), which passes the limit of 6% that was set beforehand, as do its trends. It had no case like this one, so this counts as unchecked."], "vertical_ionisation_energy_eV": {"ωB97M-V": 6.79, "PBE0-D3(BJ)": 6.52, "r²SCAN-D4": 6.34, "B2GP-PLYP-D3(BJ)": 6.6, "CCSD(T)": 6.77}, "Hartree–Fock_orbitals_[binding_eV,kinetic_eV,electrons]": [[6.4, 15.3, 2, "moved to the ionisation energy"], [12.1, 51.2, 4], [12.5, 47.8, 4], [16.1, 56.0, 2], [16.9, 34.8, 8], [17.7, 49.7, 2], [24.5, 44.7, 2], [25.1, 43.4, 2], [35.1, 71.3, 2], [36.0, 71.1, 2], [45.1, 43.9, 4], [46.0, 43.3, 2], [82.0, 33.2, 2], [306.8, 436.0, 4], [559.0, 794.4, 4]], "BEB_cross_section_Å²": {"8 eV": 0.629, "10 eV": 1.6, "12 eV": 2.37, "15 eV": 3.86, "20 eV": 6.38, "30 eV": 10.1, "50 eV": 13.0, "70 eV": 13.6, "100 eV": 13.2, "200 eV": 10.6, "500 eV": 6.31, "1000 eV": 3.85}, "its_peak": {"eV": 73, "Å²": 13.6}, "BEB_rate_coefficient_for_Maxwellian_electrons_m³_per_s": {"kT = 2 eV": {"value": 1.7e-15, "with_the_methods'_highest_and_lowest_ionisation_energies": [1.7e-15, 2.3e-15]}, "kT = 3 eV": {"value": 7.4e-15, "with_the_methods'_highest_and_lowest_ionisation_energies": [7.4e-15, 9.3e-15]}, "kT = 5 eV": {"value": 3e-14, "with_the_methods'_highest_and_lowest_ionisation_energies": [3e-14, 3.5e-14]}, "kT = 10 eV": {"value": 1.1e-13, "with_the_methods'_highest_and_lowest_ionisation_energies": [1.1e-13, 1.2e-13]}}, "on_G₀W₀'s_levels": {"G₀W₀_levels_[binding_eV,kinetic_eV,electrons,make-up]": [[6.6, 16.7, 2, "69% Hf 6s, 27% Hf 5d"], [10.8, 53.8, 4, "70% O 2p"], [11.3, 49.9, 4, "57% O 2p"], [14.7, 58.0, 2, "58% O 2p, 22% C 2p"], [15.6, 33.6, 8, "47% C 2p, 24% O 2p"], [16.2, 50.7, 2, "51% O 2p, 24% C 2p"], [22.1, 46.1, 4, "36% C 2s, 31% H 1s"], [30.2, 71.4, 4, "62% O 2s"], [41.3, 43.5, 6, "97% Hf 5p", "DFT's"], [73.5, 33.7, 2, "98% Hf 5s", "DFT's"], [280.8, 435.6, 4, "99% C 1s", "DFT's"], [522.8, 793.8, 4, "100% O 1s", "DFT's"]], "BEB_cross_section_Å²": {"8 eV": 0.784, "10 eV": 1.78, "12 eV": 2.84, "15 eV": 4.6, "20 eV": 7.72, "30 eV": 11.8, "50 eV": 15.0, "70 eV": 15.5, "100 eV": 15.0, "200 eV": 11.9, "500 eV": 7.05, "1000 eV": 4.29}, "its_peak": {"eV": 70, "Å²": 15.5}, "BEB_rate_coefficient_for_Maxwellian_electrons_m³_per_s": {"kT = 2 eV": 2e-15, "kT = 3 eV": 8.8e-15, "kT = 5 eV": 3.6e-14, "kT = 10 eV": 1.3e-13}, "agreement": "Its first level, at 6.56 eV, is 3% below ωB97M-V's vertical ionisation energy. Its peak is 14% above that on Hartree–Fock's levels, and its rate at kT = 3 eV is 19% above theirs."}, "in_ωB97M-V": {"dipole_moment_D": 1.43, "mean_polarisability_Å³": 16.3}, "atoms_in_ωB97X-D3(BJ)_Å": "Hf 0.000 0.000 0.000; C 0.716 -0.496 3.163; O 0.463 -0.092 1.847; H -0.040 -0.082 3.835; H 1.701 -0.139 3.480; H 0.697 -1.588 3.241; C -1.117 -1.863 -2.459; O -0.638 -0.919 -1.543; H -0.461 -1.899 -3.334; H -2.124 -1.590 -2.787; H -1.152 -2.858 -2.004", "run_times": ["ωB97X-D3(BJ) relaxations of a neutral species, with its vibrations, and its single points in four functionals and with spin–orbit coupling, and its ions at that structure, its Hartree–Fock orbitals and its dipole in small fields, in PySCF (11 atoms): 1,083 s on 8 vCPUs (Intel Xeon).", "ωB97X-D3(BJ) single points of a neutral and its cation, with the neutral's Hartree–Fock orbitals and G0W0 levels, in PySCF (11 atoms): 62 s on 4 vCPUs (AMD EPYC)."]}